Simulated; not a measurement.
{"formula": "LiHfNiAl", "space_group": "F-43m", "property": "relaxed structure and formation energy", "method": {"name": "r²SCAN", "program": "dft", "known_error": "On alloys and other crystals with few anions or none in our tests, it missed measured formation enthalpies by 0.05 eV per atom and volumes by 1.5% on average. Its competing phases and elements may have used any of our builds. Put on one zero, their energies agreed within 0.13 meV per atom in nine of ten, but about one magnetic run in fifty ended in another state."}, "notes": ["A learned potential took the relaxation's first steps, and DFT finished it. No distortion of lower symmetry was looked for, except any that an order of spins or orbitals brings, so the crystal may be unstable against one.", "The values with spin–orbit coupling rest on a further run, with no atom moved. All the others leave it out.", "The hull is built from a list of measured and predicted phases of these elements, in the same method. Most of those were relaxed by a learned potential and then loosely by DFT, which in a few left the potential's cell as it was.", "In our tests the cohesive energies of 22 transition metals missed by 0.4 eV per atom on average, and a compound carries its elements' errors in proportion.", "Our list of phases has no other structure of this formula, so none was compared.", "In an intermetallic compound, boride, carbide or silicide of a transition metal, the gap in r²SCAN can be too wide as well as too narrow."], "structure": {"cell": {"a": 6.08}, "sites": [["Li", "4a", 0, 0, 0], ["Hf", "4c", 0.25, 0.25, 0.25], ["Ni", "4b", 0.5, 0.5, 0.5], ["Al", "4d", 0.75, 0.75, 0.75]], "relaxed_in": "r²SCAN", "before_relaxation": {"source": "a calculated one from the Alexandria database", "space_group": "F-43m", "cell": {"a": 6.124}, "sites": [["Li", "4a", 0, 0, 0], ["Hf", "4c", 0.25, 0.25, 0.25], ["Ni", "4b", 0.5, 0.5, 0.5], ["Al", "4d", 0.75, 0.75, 0.75]]}}, "values": {"formation_energy_eV_per_atom": -0.499, "energy_above_hull_meV_per_atom": 6, "cohesive_energy_eV_per_atom": 4.55, "band_gap_eV": 0.88, "gap_is_direct": false, "least_direct_gap_eV": 1.37, "density_g_per_cm3": 8.01, "volume_Å3_per_atom": 14.05, "magnetic_order": "none", "formation_energy_with_spin_orbit_eV_per_atom": -0.5, "band_gap_with_spin_orbit_eV": 0.83, "least_direct_gap_with_spin_orbit_eV": 1.22, "dimensions_of_bonding": 3, "is_polar": false, "nearest_neighbours_Å": {"Hf–Ni": 2.63, "Li–Al": 2.63, "Li–Hf": 2.63}, "neighbours": {"Li": "4 Hf at 2.63 Å, 4 Al at 2.63 Å and 6 Ni at 3.04 Å", "Hf": "4 Li at 2.63 Å, 4 Ni at 2.63 Å and 6 Al at 3.04 Å", "Ni": "4 Hf at 2.63 Å, 4 Al at 2.63 Å and 6 Li at 3.04 Å", "Al": "4 Li at 2.63 Å, 4 Ni at 2.63 Å and 6 Hf at 3.04 Å"}, "lowest_mixture_of_other_formulas": [{"formula": "HfNiAl", "space_group": "P-62m", "share_of_atoms": 0.75, "formation_energy_eV_per_atom": -0.674, "structure_is_from": "the Materials Project"}, {"formula": "Li", "share_of_atoms": 0.25}], "energy_above_that_mixture_meV_per_atom": 6}, "notes_on_the_results": {"notes": ["The formation energy is relative to bcc Li, hcp Hf, ferromagnetic fcc Ni and fcc Al.", "No moments survive from a start with parallel spins.", "The band gap is indirect, from a point near k = (0.37, 0.37, 0) to X. The least direct gap lies at X. Here k is in the reciprocal axes of the conventional cell."]}, "run_times": {"relaxation_and_ground_state": ["The learned potential PET-OMat, first guess at the structure, which DFT may not use (4 atoms): 15 s on 4 vCPUs (AMD EPYC).", "r²SCAN single point, 4 runs (4 atoms): from 4 s (6×6×6 k-mesh, spin-polarised) to 7 s (9×9×9 k-mesh) on 4 vCPUs (Intel Xeon), summing to 20 s.", "r²SCAN relaxation (4 atoms, 7×7×7 k-mesh, 4 steps): 7 s on 4 vCPUs (Intel Xeon).", "r²SCAN single point with band energies, 2 runs (4 atoms, 7×7×7 k-mesh): 5 s (bands at 13 k-points) and 9 s (bands at 85 k-points) on 4 vCPUs (Intel Xeon).", "r²SCAN+SOC single point with band energies (4 atoms, 6×6×6 k-mesh, bands at 11 k-points): 12 s on 4 vCPUs (Intel Xeon).", "Together these used 4.5 vCPU-minutes."]}}